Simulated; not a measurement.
{"formula": "NpNi4Au", "space_group": "F-43m", "property": "Bader charges", "method": {"name": "r²SCAN, with Bader's analysis of the density", "program": "our DFT code", "known_error": "In our tests on over 100 crystals, our DFT code's and VASP's mean charges of an element differed by 0.01 e in the median, and by about 0.3 e at most, in perchlorates, where our DFT code's match a calculation with all the electrons."}, "notes": ["A Bader charge is not an oxidation state: in a salt it's usually smaller, and in an alloy it also counts how the atoms share the space.", "Our own script averages the atoms' charges, and gives any maximum of the density on a bond between two like atoms of a non-metal or metalloid to those atoms.", "Electrons between the atoms, as in an electride, count as an atom's unless the density has a maximum there.", "The values leave out spin–orbit coupling.", "The remaining notes are on the crystal's structure and ground state.", "A partly filled 5f shell has several states in r²SCAN, and a calculation can end in one that is up to 0.1 eV per atom above the lowest, with another gap and another ranking of the magnetic orders. In our tests, r²SCAN's volumes for metals with moments on uranium, plutonium or americium ran from 6% too small to 15% too large.", "The ground state's moments on neptunium are the spins alone, without the orbital moments that spin–orbit coupling brings. The real moments on neptunium, and their order, may be quite different, and in many such metals they vanish.", "DFT can miss strong correlation in the 5f bands of neptunium, so the real states at the Fermi level may be quite different.", "r²SCAN can give a metal moments that are too large, or that the real one lacks, and can choose the wrong order."], "caution": "The crystal's structure or ground state is in some doubt; see the notes after the results.", "values": {"mean_charges_e": {"Np": 1.46, "Ni": -0.21, "Au": -0.64}, "mean_basin_volumes_Å3": {"Np": 17.4, "Ni": 11.8, "Au": 18.8}}, "structure": {"cell": {"a": 6.931}, "sites": [["Np", "4a", 0, 0, 0], ["Ni", "16e", 0.6243, 0.6243, 0.6243], ["Au", "4c", 0.25, 0.25, 0.25]], "relaxed_in": "r²SCAN", "starting_structure": "a calculated one from the Alexandria database"}, "ground_state": {"method": "r²SCAN", "program": "our DFT code", "energy_above_hull_meV_per_atom": 0, "magnetic_order": "antiferromagnetic", "kind_of_order_is_decided_in_this_method": false}, "notes_on_the_results": {"notes": ["The remaining notes are on the crystal's structure and ground state.", "The magnetic order is undecided, since the states that were compared may fill their orbitals differently.", "An earlier run with moments ended about 15 meV per atom below the ground state that is given, in a state of the electrons that the final runs didn't find again. So the crystal's energy is probably too high by about that, and the differences between its magnetic orders are in doubt."]}, "run_times": {"this_property": ["Our DFT code, r²SCAN single point with Bader charges (12 atoms, 500 k-points, spin-polarised): 50 s on 16 vCPUs (Intel Xeon)."]}}